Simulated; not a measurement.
{"formula": "Li2GaBO4", "space_group": "I-4", "property": "electric field gradients and quadrupole couplings", "method": {"name": "r²SCAN", "program": "dft", "known_error": "In our tests on 74 crystals, 83 quadrupole couplings of various elements lay typically 10% from the measured ones, and within 25% four times in five, though small ones can be far off."}, "notes": ["The gradients are for atoms at rest. Vzz is the tensor's principal value of largest size. A coupling is the size of eQVzz/h, for the isotope's tabulated quadrupole moment Q (Stone, IAEA, INDC(NDS)-0833, 2021). A site's number counts its element's sites in the structure's order.", "The remaining notes are on the crystal's structure and ground state.", "The gap in r²SCAN is typically 20 to 30% too narrow, by our tests."], "values": {"sites": {"Li1": {"Vzz_1e21_V_per_m2": 0.016, "asymmetry": 0.0, "isotope": "7Li", "quadrupole_coupling_size_MHz": 0.016, "highest_NQR_line_MHz": 0.008}, "Li2": {"Vzz_1e21_V_per_m2": 0.29, "asymmetry": 0.0, "isotope": "7Li", "quadrupole_coupling_size_MHz": 0.279, "highest_NQR_line_MHz": 0.139}, "Ga": {"Vzz_1e21_V_per_m2": -0.53, "asymmetry": 0.0, "Vzz_axis": "along c", "isotope": "69Ga", "quadrupole_coupling_size_MHz": 2.19, "highest_NQR_line_MHz": 1.1}, "B": {"Vzz_1e21_V_per_m2": 0.025, "asymmetry": 0.0, "isotope": "11B", "quadrupole_coupling_size_MHz": 0.025, "highest_NQR_line_MHz": 0.012}, "O": {"Vzz_1e21_V_per_m2": 8.1, "asymmetry": 0.69, "isotope": "17O", "quadrupole_coupling_size_MHz": 5.02, "highest_NQR_line_MHz": 1.4}}}, "structure": {"cell": {"a": 4.344, "c": 7.531}, "sites": [["Li", "2a", 0, 0, 0], ["Li", "2c", 0, 0.5, 0.25], ["Ga", "2b", 0, 0, 0.5], ["B", "2d", 0, 0.5, 0.75], ["O", "8g", 0.1929, 0.2912, 0.6391]], "relaxed_in": "r²SCAN", "starting_structure": "a calculated one from the Alexandria database"}, "ground_state": {"method": "r²SCAN", "program": "dft", "energy_above_hull_meV_per_atom": 31, "magnetic_order": "none"}, "notes_on_the_results": {"notes": ["By Löwdin's projections, Ga's p orbital along the axis of Vzz holds 0.44 electrons, and the two across it 0.43 each on average. These counts move charge from anions to cations, so they compare only between sites with like neighbours, and to about 0.03 electron. In our tests an imbalance of under 0.2 electron followed the gradient poorly."]}, "run_times": {"this_property": ["r²SCAN single point with electric field gradients (8 atoms, 576 k-points): 5 s on 4 vCPUs (AMD EPYC).", "r²SCAN single point (8 atoms, 576 k-points): 7 s on 4 vCPUs (AMD EPYC).", "Together these used 48 vCPU-seconds."]}}